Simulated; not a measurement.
{"formula": "Sm3CuSiS7", "space_group": "P6_3", "property": "Raman spectrum", "method": {"name": "harmonic modes at Γ, from force constants, Born charges and Raman tensors by perturbation theory in r²SCAN, with Placzek's formula for a powder's areas at 532 nm and 300 K, off resonance", "program": "Our DFT code, with our own scripts for the modes, their symmetries and their areas", "known_error": "In our tests on 40 insulators, half of 110 measured Raman lines were met within 1.4%, and nine in ten within 7%; the line of largest area was the one that is measured strongest in 8 of 10 crystals (whose spectra we took from memory), and no efficiency was set against a measured one."}, "notes": ["Strongest means of largest area. Widths aren't calculated, and a narrow line may stand taller.", "Only a few kinds of bond are examined in naming a mode's motion, so it may also stretch others.", "Copper's filled 3d levels lie too high in r²SCAN, which often makes the gap far too narrow, so the electrons' response may be several times too large.", "Our tests of these vibrations against measurement had no crystal with a partly filled 4f shell in the core.", "Stability away from Γ wasn't calculated.", "The remaining notes are on the crystal's structure and ground state.", "Sm is calculated as trivalent, with its 4f electrons held in the core, so their moment and levels are left out. Its PAW file is pslibrary's, regenerated with an added f projector that was set by agreement with VASP.", "Sm's empty 4f level may really lie below the conduction band, and narrow the gap.", "r²SCAN puts Cu's and Ag's filled d levels too high, so such a compound's gap is typically 0.6 to 1.1 eV too narrow, and can close."], "caution": "Some of these results are doubtful; see the notes after them.", "structure": {"cell": {"a": 10.063, "c": 5.738}, "sites": [["Sm", "6c", 0.1257, 0.357, 0], ["Cu", "2a", 0, 0, 0.47], ["Si", "2b", "1/3", "2/3", 0.5881], ["S", "2b", "1/3", "2/3", 0.2222], ["S", "6c", 0.0892, 0.253, 0.4813], ["S", "6c", 0.1106, 0.5866, 0.7327]], "relaxed_in": "r²SCAN", "starting_structure": "a calculated one from the Materials Project"}, "values": {"lines_allowed_by_symmetry": 34, "strongest_line_cm-1": 399, "strongest_line_percent_of_area": 27, "strongest_line_efficiency_1e-9_per_cm_per_sr": 390, "total_efficiency_1e-9_per_cm_per_sr": 1500, "lines": [{"frequency_cm-1": 52, "symmetry": "A", "area_percent_of_strongest": "<1", "kinetic_energy_and_motion": "Sm 80%"}, {"frequency_cm-1": 74, "symmetry": "A", "area_percent_of_strongest": 8, "kinetic_energy_and_motion": "Cu 76%, Sm 17%"}, {"frequency_cm-1": 79, "symmetry": "E1", "area_percent_of_strongest": 1, "kinetic_energy_and_motion": "Sm 92%"}, {"frequency_cm-1": 82, "symmetry": "E2", "area_percent_of_strongest": 8, "kinetic_energy_and_motion": "Sm 92%"}, {"frequency_cm-1": 89, "symmetry": "E2", "area_percent_of_strongest": "<1", "kinetic_energy_and_motion": "Sm 84%"}, {"frequency_cm-1": 108, "symmetry": "E1", "area_percent_of_strongest": 2, "kinetic_energy_and_motion": "Sm 77%"}, {"frequency_cm-1": 111, "symmetry": "E2", "area_percent_of_strongest": "<1", "kinetic_energy_and_motion": "Sm 80%"}, {"frequency_cm-1": 118, "symmetry": "E2", "area_percent_of_strongest": "<1", "kinetic_energy_and_motion": "Cu 53%, S 27%, Sm 19%"}, {"frequency_cm-1": 130, "symmetry": "E1", "area_percent_of_strongest": 20, "kinetic_energy_and_motion": "Cu 47%, S 32%, Sm 18%"}, {"frequency_cm-1": 140, "symmetry": "E1", "area_percent_of_strongest": 15, "kinetic_energy_and_motion": "S 52%, Sm 32%, Si 16%"}, {"frequency_cm-1": 141, "symmetry": "A", "area_percent_of_strongest": 41, "kinetic_energy_and_motion": "S 53%, Sm 36%"}, {"frequency_cm-1": 152, "symmetry": "E2", "area_percent_of_strongest": 5, "kinetic_energy_and_motion": "S 61%, Si 22%"}, {"frequency_cm-1": 156, "symmetry": "A", "area_percent_of_strongest": 12, "kinetic_energy_and_motion": "Sm 69%, S 27%"}, {"frequency_cm-1": 175, "symmetry": "E1", "area_percent_of_strongest": 42, "kinetic_energy_and_motion": "S 92%"}, {"frequency_cm-1": 176, "symmetry": "A", "area_percent_of_strongest": 8, "kinetic_energy_and_motion": "S 67%, Sm 24%"}, {"frequency_cm-1": 181, "symmetry": "E2", "area_percent_of_strongest": 5, "kinetic_energy_and_motion": "S 93%"}, {"frequency_cm-1": 194, "symmetry": "E1", "area_percent_of_strongest": 6, "kinetic_energy_and_motion": "S 91%"}, {"frequency_cm-1": 218, "symmetry": "A", "area_percent_of_strongest": 5, "kinetic_energy_and_motion": "S 87%"}, {"frequency_cm-1": 221, "symmetry": "E2", "area_percent_of_strongest": 5, "kinetic_energy_and_motion": "S 97%"}, {"frequency_cm-1": 228, "symmetry": "E2", "area_percent_of_strongest": 2, "kinetic_energy_and_motion": "S 94%"}, {"frequency_cm-1": 230, "symmetry": "E1", "area_percent_of_strongest": 43, "kinetic_energy_and_motion": "S 93%"}, {"frequency_cm-1": 245, "symmetry": "A", "area_percent_of_strongest": "<1", "kinetic_energy_and_motion": "S 95%"}, {"frequency_cm-1": 259, "symmetry": "E1", "area_percent_of_strongest": "<1", "kinetic_energy_and_motion": "S 83%"}, {"frequency_cm-1": 267, "symmetry": "E2", "area_percent_of_strongest": 7, "kinetic_energy_and_motion": "S 91%"}, {"frequency_cm-1": 290, "symmetry": "A", "area_percent_of_strongest": 5, "kinetic_energy_and_motion": "S 86%"}, {"frequency_cm-1": 292, "symmetry": "E2", "area_percent_of_strongest": 6, "kinetic_energy_and_motion": "S 89%"}, {"frequency_cm-1": 303, "symmetry": "E1", "area_percent_of_strongest": 1, "kinetic_energy_and_motion": "S 95%"}, {"frequency_cm-1": 316, "symmetry": "A", "area_percent_of_strongest": 2, "kinetic_energy_and_motion": "S 97%; stretches Cu–S"}, {"frequency_cm-1": 324, "symmetry": "E2", "area_percent_of_strongest": 14, "kinetic_energy_and_motion": "S 81%, Cu 18%; stretches Cu–S"}, {"frequency_cm-1": 327, "symmetry": "E1", "area_percent_of_strongest": 5, "kinetic_energy_and_motion": "S 80%, Cu 19%; stretches Cu–S"}, {"frequency_cm-1": 399, "symmetry": "A", "area_percent_of_strongest": 100, "kinetic_energy_and_motion": "S 100%"}, {"frequency_cm-1": 499, "symmetry": "E1", "area_percent_of_strongest": 1, "kinetic_energy_and_motion": "Si 61%, S 38%; stretches Si–S"}, {"frequency_cm-1": 517, "symmetry": "E2", "area_percent_of_strongest": 2, "kinetic_energy_and_motion": "Si 61%, S 39%; stretches Si–S"}, {"frequency_cm-1": 552, "symmetry": "A", "area_percent_of_strongest": 1, "kinetic_energy_and_motion": "Si 61%, S 39%; stretches Si–S"}], "optical_modes_by_where_symmetry_allows_them": {"Raman": "12E2", "Raman and infrared": "11A + 11E1", "neither Raman nor infrared": "12B"}, "mean_electronic_permittivity": 6.85}, "ground_state": {"method": "r²SCAN", "program": "our DFT code", "energy_above_hull_meV_per_atom": 0, "magnetic_order_without_4f_moments": "none"}, "notes_on_the_results": {"notes": ["In the vibration at 399 cm⁻¹, with the largest move of an atom taken as 0.1 Å, the first-order changes of length include +0.08 to +0.10 Å for Si–S (2.10 to 2.13 Å long, and changing most at 2.13) and −0.06 to +0.01 Å for Sm–S (2.81 to 3.12 Å long, and changing most at 3.02).", "For the three strongest lines, the sites with at least 15% of the kinetic energy are: S3 (77%) and S1 (22%) in the A line at 399 cm⁻¹; S3 (62%) and S1 (21%) in the E1 line at 230 cm⁻¹; S2 (62%) and S1 (20%) in the E1 line at 175 cm⁻¹. An element's sites are numbered in the structure's order.", "With a least direct gap of only 2.09 eV in r²SCAN, the Raman strengths are rough, and in our test a gap of 1.2 eV gave ZnO the wrong strongest line. They grow fast as a gap narrows, so any error in the gap shows in them, and a laser of 2.33 eV that is near the real gap, or above it, gives other strengths, by resonance.", "Polar modes are given at their transverse frequencies, with only the Raman area that is scattered within about 15 cm⁻¹ of those. Their longitudinal and oblique waves scatter at other frequencies, up to 570 cm⁻¹, and are left out of the lines, the total and the shares."]}, "run_times": {"this_property": ["Our DFT code, r²SCAN DFPT Γ-point phonons, permittivity and Born charges with their ground state (24 atoms, 45 k-points, 288-point k-mesh for the field's response in a reduced basis): 40 min on 16 vCPUs (Intel Xeon).", "Our DFT code, r²SCAN DFPT Raman tensors and χ⁽²⁾ with their ground state (24 atoms, 36 k-points, 288-point k-mesh for the field's response in a reduced basis): 43 min on 16 vCPUs (AMD EPYC).", "Together these used 22 vCPU-hours."]}}